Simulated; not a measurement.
{"formula": "Zr6PtSn", "space_group": "Pm-3", "property": "electric field gradients and quadrupole couplings", "method": {"name": "r²SCAN", "program": "dft", "known_error": "In our tests on 74 crystals, 83 quadrupole couplings of various elements lay typically 10% from the measured ones, and within 25% four times in five, though small ones can be far off."}, "notes": ["The gradients are for atoms at rest. Vzz is the tensor's principal value of largest size. A coupling is the size of eQVzz/h, for the isotope's tabulated quadrupole moment Q (Stone, IAEA, INDC(NDS)-0833, 2021).", "Spin–orbit coupling is left out, which can move the gradients at and beside Pt and Sn. In our tests it moved some heavy elements' by next to nothing, and Bi's in Bi₂Se₃ by over half."], "structure": {"cell": {"a": 5.527}, "sites": [["Zr", "6f", 0.2418, 0, 0.5], ["Pt", "1a", 0, 0, 0], ["Sn", "1b", 0.5, 0.5, 0.5]], "relaxed_in": "r²SCAN", "starting_structure": "a calculated one from the Alexandria database"}, "values": {"sites": {"Zr": {"Vzz_1e21_V_per_m2": 11.2, "asymmetry": 0.68, "Vzz_axis": "along ⟨100⟩ (towards a neighbouring Zr)", "isotope": "91Zr", "quadrupole_coupling_size_MHz": 47.8, "highest_NQR_line_MHz": 13.4}, "Pt": {"Vzz_1e21_V_per_m2": 0.0}, "Sn": {"Vzz_1e21_V_per_m2": 0.0}}}, "ground_state": {"method": "r²SCAN", "program": "dft", "energy_above_hull_meV_per_atom": 22, "magnetic_order": "none"}, "run_times": {"this_property": ["r²SCAN single point with electric field gradients (8 atoms, 2,662 k-points): 9 s on 16 vCPUs (AMD EPYC).", "r²SCAN single point with electric field gradients (8 atoms, 1,024 k-points): 15 s on 4 vCPUs (AMD EPYC).", "Together these used 3.4 vCPU-minutes."]}}